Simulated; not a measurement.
{"formula": "TiNb4Sn", "space_group": "Cmmm", "property": "electric field gradients and quadrupole couplings", "method": {"name": "r²SCAN", "program": "dft", "known_error": "In our tests on 74 crystals, none a known magnet or with a U, 83 quadrupole couplings lay typically 10% from the measured ones, but small ones can be far off, and in four salts with nearly degenerate d orbitals Fe's Mössbauer splittings were mostly 1.6 to 3 times too large."}, "notes": ["The gradients are for atoms at rest. Vzz is the tensor's principal value of largest size. A coupling is the size of eQVzz/h, for the isotope's tabulated quadrupole moment Q (Stone, IAEA, INDC(NDS)-0833, 2021). A site's number counts its element's sites in the structure's order.", "Spin–orbit coupling is left out, which can move the gradients at and beside Sn. In our tests it moved some heavy elements' by next to nothing, and Bi's in Bi₂Se₃ by over half.", "The gradients are those of the magnetic state, whose order, uneven filling of the orbitals or slight distortion can give a site a gradient or an asymmetry that the structure's symmetry forbids. Where it makes a site's atoms differ, the largest is given. An NQR line leaves out the hyperfine field of that order, which would split it.", "The remaining notes are on the crystal's structure and ground state.", "r²SCAN can give a metal moments that are too large, or that the real one lacks, and can choose the wrong order."], "caution": "Some of these results are doubtful; see the notes after them.", "structure": {"cell": {"a": 3.492, "b": 13.785, "c": 4.579}, "sites": [["Ti", "2a", 0, 0, 0], ["Nb", "4i", 0, 0.3347, 0], ["Nb", "4j", 0, 0.1685, 0.5], ["Sn", "2c", 0.5, 0, 0.5]], "relaxed_in": "r²SCAN", "starting_structure": "a calculated one from the Alexandria database"}, "values": {"sites": {"Ti": {"Vzz_1e21_V_per_m2": -3.98, "asymmetry": 0.26, "isotope": "49Ti", "quadrupole_coupling_size_MHz": 23.8, "highest_NQR_line_MHz": 5.06}, "Nb1": {"Vzz_1e21_V_per_m2": 5.82, "asymmetry": 0.54, "Vzz_axis": "along b", "isotope": "93Nb", "quadrupole_coupling_size_MHz": 45.0, "highest_NQR_line_MHz": 7.32}, "Nb2": {"Vzz_1e21_V_per_m2": -4.0, "asymmetry": 0.35, "Vzz_axis": "along c", "isotope": "93Nb", "quadrupole_coupling_size_MHz": 30.9, "highest_NQR_line_MHz": 5.1}, "Sn": {"Vzz_1e21_V_per_m2": 3.52, "asymmetry": 0.94}}}, "ground_state": {"method": "r²SCAN", "program": "dft", "energy_above_hull_meV_per_atom": 49, "magnetic_order": "antiferromagnetic", "kind_of_order_is_decided_in_this_method": false}, "notes_on_the_results": {"notes": ["By Löwdin's projections, Nb1's d orbitals hold 4.36 electrons, and dxy + dx²−y² − (dxz + dyz)/2 − dz² is +0.12, with z along the axis of Vzz; Nb2's d orbitals hold 4.35 electrons, and dxy + dx²−y² − (dxz + dyz)/2 − dz² is −0.14, with z along the axis of Vzz. These counts move charge from anions to cations, so they compare only between sites with like neighbours, and to about 0.03 electron. A positive imbalance makes Vzz more positive, but uneven p orbitals, which aren't counted, often outweigh it.", "At Ti and Sn, a coarser mesh of k-points may change the gradient by up to a quarter, or by 0.04 × 10²¹ V/m² where it is small.", "Where the asymmetry is near 1, Vzz's sign and axis say little.", "The remaining notes are on the crystal's structure and ground state.", "The magnetic order is undecided, since the lowest states are too close to rank with confidence."]}, "run_times": {"this_property": ["r²SCAN single point with electric field gradients, 2 runs (12 atoms, spin-polarised): 44 s (420 k-points) and 82 s (864 k-points) on 16 vCPUs (AMD EPYC).", "r²SCAN single point (12 atoms, 480 k-points, spin-polarised): 59 s on 16 vCPUs (AMD EPYC).", "Together these used 49 vCPU-minutes."]}}